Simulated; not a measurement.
{"material": "monolayer WSSe (Se side down) on Ti(0001)", "family": "contacts to monolayer semiconductors", "design": {"channel": "Se-down-WSSe", "contact": "Ti", "face": null}, "system": "monolayer WSSe (Se side down) on Ti(0001)", "channel": "WSSe (Se side down)", "contact": "Ti", "contact_structure": "hcp", "contact_face": "(0001)", "method": "One unstrained sheet on a slab of the contact, relaxed in r²SCAN+rVV10 by our DFT code, with 0.1 eV of Gaussian smearing, from a structure that the learned potential PET-MAD had chosen and relaxed. The free sheet's HSE06 band edges, with spin–orbit shifts from r²SCAN in VASP, are placed by the electrostatic potential at the sheet's innermost atoms. The values are the cells' weighted mean.", "check_against_measurements": {"summary": "Against published spectra of 18 monolayers on clean conductors (such as those of Bruix et al.), hole barriers were 0.20 eV off (root mean square, and 0.64 at worst), and the change from one channel to another 0.13 eV off, while three monolayer transistors' electron barriers (Xing et al. and Liu et al.) were 0.16 to 0.63 eV under the calculated ones. The change from one contact to another is much less sure: in those spectra it was 0.23 eV off, no better than predicting no change (0.20), and in devices, mostly of thicker flakes that were calculated as one sheet, it was 0.34 eV off against 0.42, a gain that rests on one laboratory's series, with only 5 of 14 large calculated changes measured at half their size or more. One more measured contact gave no result, as its relaxation didn't settle. A later comparison, with one spectrum each of MoSSe, WSSe, PtTe₂, phosphorene, arsenene and PbI₂ (such as that of Sakano et al.), was worse: their hole barriers were 0.38 eV off (0.73 for phosphorene), and a change of channel 0.41 eV, against 0.73 for predicting none. Beyond those, only the dichalcogenides of Mo and W, PtSe₂, InSe and GaSe were compared. The other properties, the metallic compounds and most of the other contacts weren't.", "properties": {"electron barrier": {"bar": "missed, with an error of 0.23 eV in a change of contact in spectra, against 0.20 for predicting no change, though it met the bar in devices and, over all the spectra, for a change of channel", "least_change_taken_as_resolved": "0.45 eV"}, "hole barrier": {"bar": "missed, with an error of 0.23 eV in a change of contact in spectra, against 0.20 for predicting no change, though it met the bar in devices and, over all the spectra, for a change of channel", "least_change_taken_as_resolved": "0.45 eV"}}, "failed": {"a barrier's change between two contacts, against spectra": "an error in a change of 0.23 eV, against a bar of 0.40 and 0.20 for predicting no change, though it beat that against devices"}}, "limits": "This is an ideal, clean and static contact to an undoped sheet, unlike a metal that is evaporated straight onto one. The free sheet's edges are moved rigidly, which leaves out the contact's screening of the gap and the mixing of their states. Barriers read from transistors can be far lower. Only pure Fe, Co and Ni have spin, and no charge density wave is looked for. The sheet can shift one thin slab's work function by up to about 0.3 eV.", "notes": ["its edges are moved with the potential at its middle, so once carriers enter a band that lies on one side, the barriers can be off by about 0.3 eV"], "caution": "Some of these results are doubtful; see the notes after them.", "definitions": "The electron barrier is the sheet's conduction edge less the Fermi level, and the hole barrier the Fermi level less its valence edge. The spacing is between the two facing planes of atoms. The work of separation parts the two without letting either relax.", "free_sheet": {"structure": "Janus 2H", "lattice_A": [3.233, 3.233], "ionisation_energy_eV": 5.216, "electron_affinity_eV": 3.286}, "values": {"electron_barrier_eV": 0.9, "hole_barrier_eV": 1.03, "work_function_of_slab_underside_eV": 4.651, "vacuum_level_change_on_adding_sheet_eV": 0.213, "rigid_work_of_separation_J_per_m2": 1.526, "spacing_between_outer_planes_A": 2.383}, "cells": [{"contact_thickness": "4 planes", "contact_strains": [-0.0047, -0.0047], "area_A2": 117.67, "weight": 0.5, "values": {"electron_barrier_eV": 0.894, "hole_barrier_eV": 1.036, "work_function_of_slab_underside_eV": 4.641, "vacuum_level_change_on_adding_sheet_eV": 0.219, "rigid_work_of_separation_J_per_m2": 1.511, "spacing_between_outer_planes_A": 2.388}, "largest_force_eV_per_A": 0.013, "structure_from_learned_potential": {"cell_A": [[-3.233, 11.199, 0.0], [-8.082, -8.4, 0.0], [0.0, 0.0, 26.542]], "symbols": ["W", "S", "Se", "W", "S", "Se", "W", "S", "Se", "W", "S", "Se", "W", "S", "Se", "W", "S", "Se", "W", "S", "Se", "W", "S", "Se", "W", "S", "Se", "W", "S", "Se", "W", "S", "Se", "W", "S", "Se", "W", "S", "Se", "Ti", "Ti", "Ti", "Ti", "Ti", "Ti", "Ti", "Ti", "Ti", "Ti", "Ti", "Ti", "Ti", "Ti", "Ti", "Ti", "Ti", "Ti", "Ti", "Ti", "Ti", "Ti", "Ti", "Ti", "Ti", "Ti", "Ti", "Ti", "Ti", "Ti", "Ti", "Ti", "Ti", "Ti", "Ti", "Ti", "Ti", "Ti", "Ti", "Ti", "Ti", "Ti", "Ti", "Ti", "Ti", "Ti", "Ti", "Ti", "Ti", "Ti", "Ti", "Ti", "Ti", "Ti", "Ti", "Ti", "Ti", "Ti", "Ti", "Ti", "Ti", "Ti", "Ti", "Ti"], "positions_A": [[-17.742, -2.812, 17.953], [-17.762, -0.974, 19.538], [-17.749, -0.904, 16.314], [-19.375, 0.005, 18.035], [-19.414, 1.889, 19.542], [-19.365, 1.844, 16.316], [-21.018, 2.787, 17.957], [-21.023, 4.674, 19.442], [-21.002, 4.602, 16.139], [-16.151, 0.006, 18.031], [-16.111, 1.889, 19.54], [-16.178, 1.872, 16.312], [-17.763, 2.798, 18.034], [-17.763, 4.703, 19.498], [-17.754, 4.621, 16.249], [-19.385, 5.582, 17.94], [-19.366, 7.444, 19.464], [-19.337, 7.44, 16.178], [-14.531, 2.827, 17.954], [-14.518, 4.691, 19.466], [-14.528, 4.724, 16.179], [-16.148, 5.617, 17.954], [-16.148, 7.468, 19.476], [-16.146, 7.471, 16.149], [-17.75, 8.393, 17.952], [-17.736, 10.25, 19.496], [-17.811, 10.285, 16.248], [-11.3, 2.8, 17.889], [-11.289, 4.641, 19.441], [-11.241, 4.696, 16.137], [-12.896, 5.605, 17.941], [-12.942, 7.45, 19.499], [-12.876, 7.502, 16.253], [-14.544, 8.391, 17.956], [-14.558, 10.266, 19.468], [-14.578, 10.243, 16.182], [-16.16, 11.213, 17.941], [-16.13, 13.086, 19.442], [-16.202, 13.102, 16.135], [-2.363, 8.428, 13.899], [-4.39, 6.283, 13.888], [-1.596, 5.569, 13.825], [-6.469, 4.235, 13.885], [-3.664, 3.458, 13.885], [-0.856, 2.782, 13.886], [-8.463, 2.142, 13.882], [-5.679, 1.386, 13.824], [-2.823, 0.626, 13.904], [0.01, -0.003, 14.114], [-7.689, -0.739, 13.824], [-4.86, -1.387, 13.824], [-1.98, -2.146, 13.886], [-6.836, -3.509, 13.824], [-4.021, -4.185, 13.827], [-6.108, -6.275, 13.899], [-9.295, -1.167, 11.604], [-3.233, 5.133, 11.604], [-8.487, -3.966, 11.604], [-5.254, 3.033, 11.604], [-2.425, 2.333, 11.604], [-7.678, -6.766, 11.604], [-7.274, 0.933, 11.604], [-4.445, 0.233, 11.604], [-1.616, -0.467, 11.604], [-10.103, 1.633, 11.604], [-6.466, -1.867, 11.604], [-3.637, -2.566, 11.604], [-4.041, 7.933, 11.604], [-5.658, -4.666, 11.604], [-6.062, 5.833, 11.604], [-8.082, 3.733, 11.604], [-2.425, 8.4, 9.185], [-4.445, 6.3, 9.185], [-1.616, 5.6, 9.185], [-6.466, 4.2, 9.185], [-3.637, 3.5, 9.185], [-0.808, 2.8, 9.185], [-8.487, 2.1, 9.185], [-5.658, 1.4, 9.185], [-2.829, 0.7, 9.185], [0.0, 0.0, 9.185], [-7.678, -0.7, 9.185], [-4.85, -1.4, 9.185], [-2.021, -2.1, 9.185], [-6.87, -3.5, 9.185], [-4.041, -4.2, 9.185], [-6.062, -6.3, 9.185], [-9.295, -1.167, 7.0], [-3.233, 5.133, 7.0], [-8.487, -3.966, 7.0], [-5.254, 3.033, 7.0], [-2.425, 2.333, 7.0], [-7.678, -6.766, 7.0], [-7.274, 0.933, 7.0], [-4.445, 0.233, 7.0], [-1.616, -0.467, 7.0], [-10.103, 1.633, 7.0], [-6.466, -1.867, 7.0], [-3.637, -2.566, 7.0], [-4.041, 7.933, 7.0], [-5.658, -4.666, 7.0], [-6.062, 5.833, 7.0], [-8.082, 3.733, 7.0]]}, "structure_after_dft": {"cell_A": [[-3.233, 11.199, 0.0], [-8.082, -8.4, 0.0], [0.0, 0.0, 26.542]], "symbols": ["W", "S", "Se", "W", "S", "Se", "W", "S", "Se", "W", "S", "Se", "W", "S", "Se", "W", "S", "Se", "W", "S", "Se", "W", "S", "Se", "W", "S", "Se", "W", "S", "Se", "W", "S", "Se", "W", "S", "Se", "W", "S", "Se", "Ti", "Ti", "Ti", "Ti", "Ti", "Ti", "Ti", "Ti", "Ti", "Ti", "Ti", "Ti", "Ti", "Ti", "Ti", "Ti", "Ti", "Ti", "Ti", "Ti", "Ti", "Ti", "Ti", "Ti", "Ti", "Ti", "Ti", "Ti", "Ti", "Ti", "Ti", "Ti", "Ti", "Ti", "Ti", "Ti", "Ti", "Ti", "Ti", "Ti", "Ti", "Ti", "Ti", "Ti", "Ti", "Ti", "Ti", "Ti", "Ti", "Ti", "Ti", "Ti", "Ti", "Ti", "Ti", "Ti", "Ti", "Ti", "Ti", "Ti", "Ti", "Ti", "Ti", "Ti"], "positions_A": [[-17.733, -2.802, 17.974], [-17.767, -0.976, 19.566], [-17.75, -0.892, 16.322], [-19.376, 0.007, 18.063], [-19.423, 1.893, 19.569], [-19.36, 1.839, 16.325], [-21.022, 2.777, 17.977], [-21.036, 4.686, 19.438], [-20.964, 4.604, 16.151], [-16.157, 0.01, 18.061], [-16.111, 1.893, 19.567], [-16.192, 1.868, 16.323], [-17.77, 2.797, 18.064], [-17.764, 4.707, 19.523], [-17.756, 4.624, 16.252], [-19.379, 5.603, 17.962], [-19.368, 7.449, 19.493], [-19.346, 7.453, 16.187], [-14.547, 2.837, 17.975], [-14.523, 4.696, 19.493], [-14.54, 4.712, 16.187], [-16.154, 5.6, 17.975], [-16.151, 7.471, 19.478], [-16.15, 7.471, 16.124], [-17.77, 8.408, 17.974], [-17.739, 10.249, 19.521], [-17.814, 10.283, 16.249], [-11.302, 2.803, 17.87], [-11.296, 4.633, 19.436], [-11.263, 4.735, 16.147], [-12.92, 5.61, 17.96], [-12.95, 7.456, 19.522], [-12.882, 7.505, 16.251], [-14.529, 8.404, 17.976], [-14.562, 10.267, 19.494], [-14.566, 10.246, 16.188], [-16.154, 11.199, 17.961], [-16.122, 13.093, 19.437], [-16.228, 13.069, 16.149], [-2.413, 8.353, 13.818], [-4.386, 6.277, 13.843], [-1.592, 5.515, 13.772], [-6.477, 4.26, 13.842], [-3.685, 3.46, 13.842], [-0.798, 2.745, 13.812], [-8.539, 2.12, 13.81], [-5.745, 1.421, 13.772], [-2.87, 0.714, 13.819], [0.007, 0.001, 14.235], [-7.681, -0.746, 13.78], [-4.888, -1.372, 13.78], [-1.973, -2.063, 13.812], [-6.826, -3.476, 13.78], [-3.977, -4.133, 13.772], [-6.028, -6.267, 13.82], [-9.295, -1.167, 11.608], [-3.233, 5.133, 11.608], [-8.487, -3.966, 11.608], [-5.254, 3.033, 11.608], [-2.425, 2.333, 11.608], [-7.678, -6.766, 11.608], [-7.274, 0.933, 11.608], [-4.445, 0.233, 11.608], [-1.616, -0.467, 11.608], [-10.103, 1.633, 11.608], [-6.466, -1.867, 11.608], [-3.637, -2.566, 11.608], [-4.041, 7.933, 11.608], [-5.658, -4.666, 11.608], [-6.062, 5.833, 11.608], [-8.082, 3.733, 11.608], [-2.425, 8.4, 9.184], [-4.445, 6.3, 9.184], [-1.616, 5.6, 9.184], [-6.466, 4.2, 9.184], [-3.637, 3.5, 9.184], [-0.808, 2.8, 9.184], [-8.487, 2.1, 9.184], [-5.658, 1.4, 9.184], [-2.829, 0.7, 9.184], [0.0, 0.0, 9.184], [-7.678, -0.7, 9.184], [-4.85, -1.4, 9.184], [-2.021, -2.1, 9.184], [-6.87, -3.5, 9.184], [-4.041, -4.2, 9.184], [-6.062, -6.3, 9.184], [-9.295, -1.167, 7.021], [-3.233, 5.133, 7.021], [-8.487, -3.966, 7.021], [-5.254, 3.033, 7.021], [-2.425, 2.333, 7.021], [-7.678, -6.766, 7.021], [-7.274, 0.933, 7.021], [-4.445, 0.233, 7.021], [-1.616, -0.467, 7.021], [-10.103, 1.633, 7.021], [-6.466, -1.867, 7.021], [-3.637, -2.566, 7.021], [-4.041, 7.933, 7.021], [-5.658, -4.666, 7.021], [-6.062, 5.833, 7.021], [-8.082, 3.733, 7.021]]}}, {"contact_thickness": "5 planes", "contact_strains": [-0.0047, -0.0047], "area_A2": 117.67, "weight": 0.5, "values": {"electron_barrier_eV": 0.906, "hole_barrier_eV": 1.024, "work_function_of_slab_underside_eV": 4.66, "vacuum_level_change_on_adding_sheet_eV": 0.208, "rigid_work_of_separation_J_per_m2": 1.542, "spacing_between_outer_planes_A": 2.378}, "largest_force_eV_per_A": 0.022, "structure_from_learned_potential": {"cell_A": [[-3.233, 11.199, 0.0], [-8.082, -8.4, 0.0], [0.0, 0.0, 28.889]], "symbols": ["W", "S", "Se", "W", "S", "Se", "W", "S", "Se", "W", "S", "Se", "W", "S", "Se", "W", "S", "Se", "W", "S", "Se", "W", "S", "Se", "W", "S", "Se", "W", "S", "Se", "W", "S", "Se", "W", "S", "Se", "W", "S", "Se", "Ti", "Ti", "Ti", "Ti", "Ti", "Ti", "Ti", "Ti", "Ti", "Ti", "Ti", "Ti", "Ti", "Ti", "Ti", "Ti", "Ti", "Ti", "Ti", "Ti", "Ti", "Ti", "Ti", "Ti", "Ti", "Ti", "Ti", "Ti", "Ti", "Ti", "Ti", "Ti", "Ti", "Ti", "Ti", "Ti", "Ti", "Ti", "Ti", "Ti", "Ti", "Ti", "Ti", "Ti", "Ti", "Ti", "Ti", "Ti", "Ti", "Ti", "Ti", "Ti", "Ti", "Ti", "Ti", "Ti", "Ti", "Ti", "Ti", "Ti", "Ti", "Ti", "Ti", "Ti", "Ti", "Ti", "Ti", "Ti", "Ti", "Ti", "Ti", "Ti", "Ti", "Ti", "Ti", "Ti", "Ti", "Ti", "Ti", "Ti"], "positions_A": [[-7.642, -6.288, 20.301], [-7.659, -4.412, 21.812], [-7.672, -4.436, 18.531], [-9.261, -3.465, 20.281], [-9.232, -1.594, 21.784], [-9.303, -1.58, 18.474], [-10.862, -0.652, 20.294], [-10.848, 1.212, 21.806], [-10.858, 1.247, 18.519], [-6.032, -3.492, 20.307], [-6.04, -1.603, 21.79], [-6.016, -1.678, 18.492], [-7.633, -0.682, 20.234], [-7.621, 1.161, 21.784], [-7.571, 1.211, 18.477], [-9.225, 2.126, 20.282], [-9.274, 3.97, 21.843], [-9.206, 4.025, 18.597], [-4.401, -0.695, 20.288], [-4.382, 1.169, 21.808], [-4.354, 1.16, 18.523], [-5.991, 2.108, 20.295], [-6.009, 3.947, 21.879], [-6.0, 4.015, 18.654], [-7.625, 4.926, 20.379], [-7.66, 6.808, 21.889], [-7.613, 6.767, 18.664], [-1.163, -0.66, 20.297], [-1.166, 1.19, 21.819], [-1.163, 1.194, 18.492], [-2.766, 2.116, 20.294], [-2.753, 3.972, 21.836], [-2.828, 4.006, 18.583], [-4.4, 4.926, 20.371], [-4.358, 6.808, 21.88], [-4.429, 6.795, 18.651], [-6.012, 7.719, 20.378], [-6.009, 9.624, 21.843], [-6.006, 9.545, 18.596], [-2.415, 8.323, 16.257], [-4.452, 6.316, 16.167], [-1.573, 5.552, 16.235], [-6.43, 4.192, 16.167], [-3.614, 3.513, 16.17], [-0.752, 2.782, 16.234], [-8.539, 2.086, 16.24], [-5.703, 1.432, 16.25], [-2.831, 0.733, 16.228], [-0.03, -0.043, 16.227], [-7.659, -0.695, 16.463], [-4.83, -1.363, 16.216], [-2.043, -2.113, 16.168], [-6.812, -3.475, 16.234], [-4.052, -4.239, 16.166], [-6.043, -6.333, 16.165], [-9.295, -1.167, 13.938], [-3.233, 5.133, 13.938], [-8.487, -3.966, 13.938], [-5.254, 3.033, 13.938], [-2.425, 2.333, 13.938], [-7.678, -6.766, 13.938], [-7.274, 0.933, 13.938], [-4.445, 0.233, 13.938], [-1.616, -0.467, 13.938], [-10.103, 1.633, 13.938], [-6.466, -1.867, 13.938], [-3.637, -2.566, 13.938], [-4.041, 7.933, 13.938], [-5.658, -4.666, 13.938], [-6.062, 5.833, 13.938], [-8.082, 3.733, 13.938], [-2.425, 8.4, 11.584], [-4.445, 6.3, 11.584], [-1.616, 5.6, 11.584], [-6.466, 4.2, 11.584], [-3.637, 3.5, 11.584], [-0.808, 2.8, 11.584], [-8.487, 2.1, 11.584], [-5.658, 1.4, 11.584], [-2.829, 0.7, 11.584], [0.0, 0.0, 11.584], [-7.678, -0.7, 11.584], [-4.85, -1.4, 11.584], [-2.021, -2.1, 11.584], [-6.87, -3.5, 11.584], [-4.041, -4.2, 11.584], [-6.062, -6.3, 11.584], [-9.295, -1.167, 9.188], [-3.233, 5.133, 9.188], [-8.487, -3.966, 9.188], [-5.254, 3.033, 9.188], [-2.425, 2.333, 9.188], [-7.678, -6.766, 9.188], [-7.274, 0.933, 9.188], [-4.445, 0.233, 9.188], [-1.616, -0.467, 9.188], [-10.103, 1.633, 9.188], [-6.466, -1.867, 9.188], [-3.637, -2.566, 9.188], [-4.041, 7.933, 9.188], [-5.658, -4.666, 9.188], [-6.062, 5.833, 9.188], [-8.082, 3.733, 9.188], [-2.425, 8.4, 7.0], [-4.445, 6.3, 7.0], [-1.616, 5.6, 7.0], [-6.466, 4.2, 7.0], [-3.637, 3.5, 7.0], [-0.808, 2.8, 7.0], [-8.487, 2.1, 7.0], [-5.658, 1.4, 7.0], [-2.829, 0.7, 7.0], [0.0, 0.0, 7.0], [-7.678, -0.7, 7.0], [-4.85, -1.4, 7.0], [-2.021, -2.1, 7.0], [-6.87, -3.5, 7.0], [-4.041, -4.2, 7.0], [-6.062, -6.3, 7.0]]}, "structure_after_dft": {"cell_A": [[-3.233, 11.199, 0.0], [-8.082, -8.4, 0.0], [0.0, 0.0, 28.889]], "symbols": ["W", "S", "Se", "W", "S", "Se", "W", "S", "Se", "W", "S", "Se", "W", "S", "Se", "W", "S", "Se", "W", "S", "Se", "W", "S", "Se", "W", "S", "Se", "W", "S", "Se", "W", "S", "Se", "W", "S", "Se", "W", "S", "Se", "Ti", "Ti", "Ti", "Ti", "Ti", "Ti", "Ti", "Ti", "Ti", "Ti", "Ti", "Ti", "Ti", "Ti", "Ti", "Ti", "Ti", "Ti", "Ti", "Ti", "Ti", "Ti", "Ti", "Ti", "Ti", "Ti", "Ti", "Ti", "Ti", "Ti", "Ti", "Ti", "Ti", "Ti", "Ti", "Ti", "Ti", "Ti", "Ti", "Ti", "Ti", "Ti", "Ti", "Ti", "Ti", "Ti", "Ti", "Ti", "Ti", "Ti", "Ti", "Ti", "Ti", "Ti", "Ti", "Ti", "Ti", "Ti", "Ti", "Ti", "Ti", "Ti", "Ti", "Ti", "Ti", "Ti", "Ti", "Ti", "Ti", "Ti", "Ti", "Ti", "Ti", "Ti", "Ti", "Ti", "Ti", "Ti", "Ti", "Ti"], "positions_A": [[-7.623, -6.276, 20.312], [-7.659, -4.407, 21.824], [-7.657, -4.432, 18.524], [-9.253, -3.472, 20.29], [-9.226, -1.585, 21.776], [-9.31, -1.604, 18.483], [-10.874, -0.643, 20.3], [-10.848, 1.219, 21.818], [-10.867, 1.24, 18.517], [-6.027, -3.498, 20.313], [-6.047, -1.594, 21.783], [-5.988, -1.667, 18.494], [-7.631, -0.676, 20.218], [-7.622, 1.161, 21.774], [-7.591, 1.238, 18.478], [-9.237, 2.134, 20.288], [-9.271, 3.978, 21.851], [-9.208, 4.03, 18.581], [-4.396, -0.68, 20.297], [-4.382, 1.175, 21.821], [-4.358, 1.173, 18.518], [-5.983, 2.121, 20.301], [-6.008, 3.949, 21.889], [-5.996, 4.026, 18.641], [-7.618, 4.931, 20.389], [-7.663, 6.813, 21.9], [-7.608, 6.767, 18.651], [-1.167, -0.672, 20.308], [-1.164, 1.196, 21.814], [-1.161, 1.198, 18.46], [-2.779, 2.132, 20.307], [-2.755, 3.976, 21.846], [-2.823, 4.005, 18.568], [-4.401, 4.935, 20.381], [-4.357, 6.815, 21.89], [-4.438, 6.797, 18.641], [-6.017, 7.721, 20.391], [-6.008, 9.629, 21.854], [-6.005, 9.553, 18.582], [-2.469, 8.398, 16.179], [-4.483, 6.322, 16.113], [-1.571, 5.619, 16.17], [-6.427, 4.233, 16.114], [-3.58, 3.565, 16.122], [-0.75, 2.774, 16.189], [-8.49, 2.06, 16.169], [-5.633, 1.449, 16.178], [-2.848, 0.755, 16.187], [-0.049, -0.046, 16.185], [-7.664, -0.694, 16.473], [-4.887, -1.382, 16.154], [-2.106, -2.086, 16.12], [-6.847, -3.554, 16.165], [-4.038, -4.243, 16.111], [-6.039, -6.375, 16.117], [-9.295, -1.167, 13.932], [-3.233, 5.133, 13.932], [-8.487, -3.966, 13.932], [-5.254, 3.033, 13.932], [-2.425, 2.333, 13.932], [-7.678, -6.766, 13.932], [-7.274, 0.933, 13.932], [-4.445, 0.233, 13.932], [-1.616, -0.467, 13.932], [-10.103, 1.633, 13.932], [-6.466, -1.867, 13.932], [-3.637, -2.566, 13.932], [-4.041, 7.933, 13.932], [-5.658, -4.666, 13.932], [-6.062, 5.833, 13.932], [-8.082, 3.733, 13.932], [-2.425, 8.4, 11.598], [-4.445, 6.3, 11.598], [-1.616, 5.6, 11.598], [-6.466, 4.2, 11.598], [-3.637, 3.5, 11.598], [-0.808, 2.8, 11.598], [-8.487, 2.1, 11.598], [-5.658, 1.4, 11.598], [-2.829, 0.7, 11.598], [0.0, 0.0, 11.598], [-7.678, -0.7, 11.598], [-4.85, -1.4, 11.598], [-2.021, -2.1, 11.598], [-6.87, -3.5, 11.598], [-4.041, -4.2, 11.598], [-6.062, -6.3, 11.598], [-9.295, -1.167, 9.212], [-3.233, 5.133, 9.212], [-8.487, -3.966, 9.212], [-5.254, 3.033, 9.212], [-2.425, 2.333, 9.212], [-7.678, -6.766, 9.212], [-7.274, 0.933, 9.212], [-4.445, 0.233, 9.212], [-1.616, -0.467, 9.212], [-10.103, 1.633, 9.212], [-6.466, -1.867, 9.212], [-3.637, -2.566, 9.212], [-4.041, 7.933, 9.212], [-5.658, -4.666, 9.212], [-6.062, 5.833, 9.212], [-8.082, 3.733, 9.212], [-2.425, 8.4, 7.049], [-4.445, 6.3, 7.049], [-1.616, 5.6, 7.049], [-6.466, 4.2, 7.049], [-3.637, 3.5, 7.049], [-0.808, 2.8, 7.049], [-8.487, 2.1, 7.049], [-5.658, 1.4, 7.049], [-2.829, 0.7, 7.049], [0.0, 0.0, 7.049], [-7.678, -0.7, 7.049], [-4.85, -1.4, 7.049], [-2.021, -2.1, 7.049], [-6.87, -3.5, 7.049], [-4.041, -4.2, 7.049], [-6.062, -6.3, 7.049]]}}], "notes_on_the_results": {"notes": ["in the first cell, the contact's top atoms have rearranged, by up to 0.40 Å over the learned potential's relaxation and DFT's, while the slab's underside was held flat, so the barriers and the step in the vacuum level include any change that this makes in the contact", "the sheet is polar, so its ionisation energy and affinity are those of the side that faces the contact; on the free sheet's far side the vacuum level differs from that side's by +0.71 eV, in r²SCAN", "the sheet is chemically bound, by over 1 J/m², so mixed states may lie in its gap, and the barriers only say where the free sheet's edges would lie"]}, "run_times": ["starting structure from the learned potential PET-MAD, 2 runs (103 to 119 atoms): 63 to 76 s each on 16 vCPUs (AMD EPYC).", "r²SCAN+rVV10 relaxation in our DFT code, 2 runs (103 to 119 atoms): 420 to 666 s each on 60 vCPUs (AMD EPYC).", "r²SCAN+rVV10 single point in our DFT code, 2 runs (103 to 119 atoms): 158 to 205 s each on 60 vCPUs (AMD EPYC).", "r²SCAN+rVV10 single points on the whole and its two parts in our DFT code, 2 runs (103 to 119 atoms): 232 to 354 s each on 60 vCPUs (AMD EPYC)."]}